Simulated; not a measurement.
{"material": "amorphous Ti₂Y₂O₇ on Ge₇Sn", "family": "amorphous insulators on silicon, germanium and other cubic channels", "design": {"channel": "Ge7Sn", "host": "Y", "guest": "Ti", "share": 0.5, "nitrogen": 0}, "what": "one cell of amorphous Ti₂Y₂O₇", "formula": "Ti18Y18O63", "method": "Quenched from the melt with the learned potential PET-MAD, which also gave the vibrations, and relaxed with its cell in r²SCAN (our DFT code). The gap with vibrations is from one snapshot, so its difference from the gap at rest is noisy. A gap is at Γ. It passes over one filled level for every 20 anions, and up to as many empty ones that are spread over fewer than ten atoms. The optical permittivity is from r²SCAN in VASP.", "check_against_measurements": {"summary": "This method failed its check, against internal photoemission from one group on 12 channels and photoemission from seven groups on silicon. Between channels, a change in the insulator's conduction edge over the channel's valence edge was 0.68 eV off (root mean square), where 0.5 was allowed and predicting no change gives 0.70. A change of insulator was 0.69 eV off for electrons, against 0.64, and 0.87 for holes, against 0.92. Without silica, both were about twice as far off as predicting no change. Against internal photoemission, the conduction edges of insulators other than silica lay 0.5 eV too low on silicon, on average, and 0.5 eV too high on germanium. Barriers for holes were 0.7 eV too high on average, and Al₂O₃'s and HfO₂'s on silicon 0.9 to 2.3 eV too high. Nine of the alloy channels weren't compared, SiGe among them. The channel's gap, which the barrier for electrons subtracts, is unchecked, as are the density, the permittivity and the bonds.", "properties": {}}, "caveats": ["By our own rule, a cell is partly crystallised if its cations' strongest Bragg peak is over half a perfect crystal's. Glassy ones have 0.15 to 0.4 of it, and some lie between.", "The hybrid's gaps of these glasses can miss those of real films by about 2 eV either way. Silica's is 9.9 eV against a measured 8.9 (Afanas'ev and Stesmans, 2000)."], "quench_ps": 13.8, "partly_crystallised": false, "density_g_cm3": 4.237, "optical_permittivity_zz": 4.013, "gap_ev": {"r2scan": 3.655, "hse06": 4.876, "dielectric_dependent_pbe0": 5.637, "dielectric_dependent_pbe0_with_vibrations": 5.28}, "cations": {"Ti": {"anions_around": 5.333, "median_bond_angstrom": 1.916}, "Y": {"anions_around": 6.833, "median_bond_angstrom": 2.313}}, "largest_force_left_ev_angstrom": 0.031, "structure_from_learned_potential": {"lattice_angstrom": [[11.079, 0.0, 0.0], [0.0, 11.079, 0.0], [0.0, 0.0, 11.079]], "sites_fractional": [["O", 0.4198, 0.0999, 0.9801], ["Y", 0.8562, 0.5941, 0.743], ["O", 0.592, 0.0131, 0.2779], ["O", 0.1556, 0.1056, 0.0656], ["Y", 0.0861, 0.7234, 0.2662], ["Y", 0.1223, 0.9594, 0.7737], ["O", 0.3763, 0.2588, 0.5079], ["Y", 0.8681, 0.0636, 0.0035], ["O", 0.2788, 0.5664, 0.6026], ["O", 0.6552, 0.5204, 0.3384], ["Ti", 0.9378, 0.6996, 0.4999], ["O", 0.9371, 0.383, 0.3941], ["O", 0.7676, 0.7742, 0.8347], ["O", 0.1656, 0.0162, 0.5867], ["O", 0.015, 0.3062, 0.6273], ["Ti", 0.0593, 0.5243, 0.0245], ["Ti", 0.1604, 0.9312, 0.0819], ["Ti", 0.2481, 0.5689, 0.4261], ["O", 0.4242, 0.0438, 0.711], ["Ti", 0.4064, 0.4122, 0.5713], ["O", 0.5782, 0.0712, 0.51], ["O", 0.0681, 0.3618, 0.0882], ["Y", 0.7318, 0.8495, 0.2671], ["Ti", 0.2328, 0.877, 0.5149], ["O", 0.769, 0.3975, 0.7145], ["O", 0.0903, 0.8628, 0.425], ["O", 0.3667, 0.0488, 0.2084], ["O", 0.6618, 0.575, 0.8391], ["O", 0.2658, 0.619, 0.8268], ["Y", 0.4164, 0.8617, 0.2844], ["Y", 0.8614, 0.2157, 0.7198], ["O", 0.2376, 0.8084, 0.6666], ["Ti", 0.1912, 0.4984, 0.7447], ["O", 0.0764, 0.6171, 0.4483], ["O", 0.962, 0.2091, 0.9026], ["O", 0.688, 0.6582, 0.6257], ["O", 0.2124, 0.5792, 0.0439], ["O", 0.9854, 0.6177, 0.1379], ["O", 0.4858, 0.2784, 0.1362], ["Y", 0.3296, 0.4417, 0.1343], ["Y", 0.453, 0.1787, 0.3421], ["Ti", 0.317, 0.1647, 0.0998], ["Ti", 0.6212, 0.7433, 0.7481], ["O", 0.4074, 0.499, 0.4259], ["O", 0.1109, 0.4122, 0.8685], ["O", 0.0958, 0.167, 0.4053], ["Y", 0.357, 0.7258, 0.0018], ["O", 0.4777, 0.78, 0.6061], ["Ti", 0.5032, 0.96, 0.605], ["Y", 0.5578, 0.6318, 0.4802], ["O", 0.6552, 0.9033, 0.6864], ["O", 0.9488, 0.9159, 0.8826], ["O", 0.5533, 0.3331, 0.8672], ["O", 0.7016, 0.1747, 0.0427], ["O", 0.574, 0.7624, 0.3443], ["O", 0.2883, 0.2978, 0.9861], ["O", 0.2906, 0.7307, 0.4052], ["Y", 0.1905, 0.2167, 0.5781], ["Ti", 0.7052, 0.108, 0.4104], ["O", 0.2985, 0.3603, 0.7056], ["O", 0.2047, 0.5223, 0.2737], ["O", 0.8838, 0.7524, 0.3591], ["Ti", 0.1145, 0.2627, 0.9361], ["O", 0.7692, 0.0624, 0.8278], ["O", 0.4809, 0.8415, 0.0973], ["O", 0.2864, 0.2717, 0.2374], ["O", 0.2423, 0.8209, 0.1743], ["Ti", 0.6118, 0.45, 0.7546], ["Y", 0.7441, 0.3833, 0.457], ["O", 0.9151, 0.7846, 0.6382], ["O", 0.9381, 0.025, 0.6684], ["O", 0.8257, 0.0064, 0.3542], ["O", 0.688, 0.4366, 0.0914], ["O", 0.7554, 0.9228, 0.0791], ["Y", 0.8735, 0.7526, 0.0148], ["O", 0.8679, 0.5496, 0.5363], ["Ti", 0.8261, 0.9259, 0.7552], ["O", 0.4706, 0.579, 0.1232], ["Y", 0.3848, 0.2057, 0.822], ["O", 0.6464, 0.2468, 0.3461], ["O", 0.5733, 0.3902, 0.5793], ["O", 0.7295, 0.6862, 0.1392], ["O", 0.0499, 0.542, 0.6768], ["O", 0.1702, 0.4015, 0.4739], ["Y", 0.9835, 0.0274, 0.4707], ["Ti", 0.3641, 0.689, 0.7058], ["Y", 0.5693, 0.0102, 0.0779], ["Ti", 0.0153, 0.443, 0.5294], ["O", 0.3737, 0.9559, 0.4669], ["Ti", 0.6107, 0.3073, 0.0338], ["O", 0.4674, 0.7458, 0.8329], ["O", 0.8026, 0.1875, 0.5216], ["O", 0.1843, 0.1554, 0.8076], ["O", 0.4764, 0.5484, 0.6871], ["O", 0.2112, 0.8762, 0.9396], ["Ti", 0.6309, 0.566, 0.1795], ["O", 0.0121, 0.8788, 0.1236], ["Y", 0.098, 0.3239, 0.2907], ["O", 0.959, 0.6026, 0.9111]]}, "structure_after_r2scan": {"lattice_angstrom": [[11.098, 0.106, -0.111], [0.106, 10.935, -0.106], [-0.111, -0.106, 11.209]], "sites_fractional": [["O", 0.4185, 0.0959, 0.9802], ["Y", 0.8555, 0.5925, 0.7407], ["O", 0.5929, 0.0155, 0.2794], ["O", 0.1575, 0.1094, 0.0669], ["Y", 0.0858, 0.7289, 0.2688], ["Y", 0.1189, 0.9582, 0.7734], ["O", 0.3821, 0.2604, 0.5041], ["Y", 0.8644, 0.0617, 0.9989], ["O", 0.2778, 0.5647, 0.6039], ["O", 0.6543, 0.5215, 0.3393], ["Ti", 0.9323, 0.6937, 0.4992], ["O", 0.9376, 0.3775, 0.3921], ["O", 0.767, 0.7731, 0.8322], ["O", 0.1617, 0.0194, 0.5911], ["O", 0.0185, 0.2941, 0.62], ["Ti", 0.061, 0.5271, 0.0229], ["Ti", 0.1584, 0.9326, 0.0826], ["Ti", 0.2456, 0.5698, 0.4286], ["O", 0.422, 0.0535, 0.7035], ["Ti", 0.409, 0.4137, 0.5733], ["O", 0.5827, 0.066, 0.5106], ["O", 0.0703, 0.3658, 0.0867], ["Y", 0.7302, 0.8475, 0.2678], ["Ti", 0.2321, 0.8808, 0.5145], ["O", 0.7715, 0.3962, 0.7162], ["O", 0.0958, 0.8765, 0.4172], ["O", 0.3702, 0.0507, 0.2072], ["O", 0.6629, 0.5767, 0.84], ["O", 0.2655, 0.62, 0.8265], ["Y", 0.4141, 0.8652, 0.2858], ["Y", 0.864, 0.2125, 0.7201], ["O", 0.2339, 0.8096, 0.6658], ["Ti", 0.192, 0.4953, 0.7457], ["O", 0.0766, 0.6245, 0.452], ["O", 0.9622, 0.2064, 0.9032], ["O", 0.682, 0.652, 0.6267], ["O", 0.2147, 0.5817, 0.0436], ["O", 0.9872, 0.6247, 0.1342], ["O", 0.488, 0.2787, 0.1359], ["Y", 0.3289, 0.4452, 0.1377], ["Y", 0.4557, 0.1869, 0.3364], ["Ti", 0.3177, 0.1657, 0.0984], ["Ti", 0.6167, 0.7406, 0.749], ["O", 0.4056, 0.4979, 0.4281], ["O", 0.1146, 0.4106, 0.8671], ["O", 0.1047, 0.1655, 0.3983], ["Y", 0.3573, 0.7264, 0.0025], ["O", 0.4722, 0.7791, 0.6094], ["Ti", 0.5028, 0.9613, 0.6037], ["Y", 0.5529, 0.6341, 0.4782], ["O", 0.6504, 0.9012, 0.6883], ["O", 0.9461, 0.9124, 0.8792], ["O", 0.5534, 0.3347, 0.869], ["O", 0.6981, 0.1711, 0.0397], ["O", 0.5747, 0.7698, 0.3523], ["O", 0.2896, 0.3001, 0.9896], ["O", 0.2912, 0.7311, 0.4069], ["Y", 0.2029, 0.2129, 0.5695], ["Ti", 0.7041, 0.1052, 0.4105], ["O", 0.3001, 0.3566, 0.7032], ["O", 0.2004, 0.525, 0.2757], ["O", 0.8857, 0.7518, 0.3582], ["Ti", 0.1146, 0.2603, 0.9359], ["O", 0.7695, 0.0644, 0.8223], ["O", 0.4817, 0.8393, 0.1029], ["O", 0.2892, 0.2758, 0.2368], ["O", 0.2414, 0.8216, 0.1748], ["Ti", 0.6133, 0.4488, 0.7561], ["Y", 0.7451, 0.3829, 0.4587], ["O", 0.9087, 0.7795, 0.6374], ["O", 0.9375, 0.0201, 0.6682], ["O", 0.8269, 0.0048, 0.3553], ["O", 0.6948, 0.4312, 0.0939], ["O", 0.7548, 0.922, 0.0799], ["Y", 0.8692, 0.7518, 0.0145], ["O", 0.8669, 0.5438, 0.5356], ["Ti", 0.8255, 0.9219, 0.7517], ["O", 0.4738, 0.5761, 0.1242], ["Y", 0.385, 0.2077, 0.8278], ["O", 0.647, 0.2479, 0.3477], ["O", 0.5765, 0.3938, 0.5798], ["O", 0.7294, 0.6832, 0.1409], ["O", 0.0493, 0.536, 0.6752], ["O", 0.1695, 0.401, 0.4719], ["Y", 0.9832, 0.0397, 0.4718], ["Ti", 0.3604, 0.6907, 0.7083], ["Y", 0.568, 0.0094, 0.0817], ["Ti", 0.0162, 0.4331, 0.5294], ["O", 0.3709, 0.9588, 0.4689], ["Ti", 0.6092, 0.3072, 0.0334], ["O", 0.4648, 0.7489, 0.8347], ["O", 0.8052, 0.1866, 0.5213], ["O", 0.1863, 0.1534, 0.8152], ["O", 0.4745, 0.5469, 0.6943], ["O", 0.2086, 0.8764, 0.9413], ["Ti", 0.634, 0.5619, 0.1806], ["O", 0.0096, 0.8859, 0.1184], ["Y", 0.0987, 0.3247, 0.287], ["O", 0.9583, 0.6007, 0.9093]]}, "run_times": ["r²SCAN and HSE06 on the channel's crystal in our DFT code (8 atoms): 55 s on 16 vCPUs (Intel Xeon).", "melt, quench and vibrations of the glass with PET-MAD, 6 runs (99 atoms): 2,020 to 2,360 s each on 4 vCPUs (AMD EPYC).", "r²SCAN relaxation of the glass in our DFT code, 6 runs (99 atoms): 101 to 805 s each on 16 vCPUs (AMD EPYC, Intel Xeon).", "levels of the glass in our DFT code, once with HSE06 and twice with dielectric-dependent PBE0, 6 runs (99 atoms): 215 to 1,195 s each on 16 vCPUs (AMD EPYC, Intel Xeon).", "melt and quench of the insulator on the channel with PET-MAD, 10 runs (236 atoms): 1,114 to 2,217 s each on 16 vCPUs (AMD EPYC).", "r²SCAN relaxation of the stack in our DFT code, 10 runs (236 atoms): 266 to 1,112 s each on 16 vCPUs (AMD EPYC, Intel Xeon)."]}